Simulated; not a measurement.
{"fragment": "SiH3SiH2SiH2", "formula": "Si3H7", "face": "CsCl-type RuSi(110)", "about": "Part of a network of reactions for the thermal atomic layer deposition of RuSi on itself. The slab was cut from the crystal at rev-vdW-DF2's lattice (a = 2.931 Å), and is 6.3 Å thick, with its lowest 50% of atoms held and Ru and Si outermost. In rev-vdW-DF2 it had the lowest surface energy of 8 endings of 5 low-index faces that aren't polar, each in its smallest cell, at chemical potentials midway between those of the film's equilibria with its two neighbouring solids. In rev-vdW-DF2's tests of this slab with Cl, CO and an adatom, a finer k-mesh than the energies' moved an energy of adsorption by up to 0.03 eV (1.5%), a wider cell (where the site was the same) by 0.02 eV (1.1%), and more held layers by 0.04 eV (2.2%), where the percentages are of those energies' mean size. The film is taken to be this form of the crystal, though it may grow in another, or be amorphous.", "method": "Plane-wave PAW DFT. rev-vdW-DF2 made the structures and vibrations, from starts that learned potentials proposed, and r²SCAN+rVV10, optB88-vdW and RPBE are single points on those structures. optB88-vdW is close kin to rev-vdW-DF2, so their agreement shows little, and RPBE has no dispersion, so it binds large fragments too weakly. A star marks what is adsorbed. Each fragment is alone in its cell on a clean face, where a film that grows is crowded and rough. Energies are electronic, with no zero-point energy unless they say so. The slab is Ru32Si32, with its lowest 32 atoms held, in a cell of 0.97 nm² by 22.5 Å, with a dipole correction. Its k-mesh is 2×2 shifted for structures and 3×3 for energies, which are extrapolated from a Gaussian smearing of 0.2 eV. Each energy had a search for lower electronic states. rev-vdW-DF2's also tested for a magnet, and the other methods have spin only where it found one. Free molecules and solids were relaxed in rev-vdW-DF2 too, in cells and meshes of their own, and each method has one cutoff for them and the slab. Atoms count as bonded within 1.22 times the sum of their covalent radii plus 0.1 Å, and hollows of different stacking aren't told apart. Wavenumbers are with the slab held still, so by the reduced mass the stretch of a bond to one of its atoms is too low, by up to about half where that atom is much the lighter.", "search": "The learned potential PET-MAD relaxed 112 starts, which were made by docking it at random sites. It then tried 64 changes to the lowest. Another learned potential relaxed 144 more starts. DFT relaxed 2 of the proposed structures.", "known_errors": ["Against 9 binding energies of H, O and small molecules on Ru, Rh and Ir, derived from measurements, the mean absolute error was 0.33 eV (29% of the mean size) in rev-vdW-DF2, 0.49 (43%) in r²SCAN+rVV10, 0.33 (29%) in optB88-vdW and 0.29 (25%) in RPBE. In rev-vdW-DF2, all of them were too strong. RPBE's error is mostly that of NH₃ and two alkanes, which it binds too weakly or not at all. In rev-vdW-DF2, 7 differences between them of over 0.2 eV (0.61 on average) were 25% off, and 100% had the right sign. So rev-vdW-DF2 missed our pass mark (0.2 eV and 25%, with differences under 50% off and 85% right in sign). Trends between faces are barely tested. No measured case had a halogen, a precursor or a large ligand, or was on Mo or a compound.", "A random 75 early fragments were searched again, about three times as hard and from another seed. In rev-vdW-DF2 that found a state over 0.1 eV lower (3% of a mean formation energy) in 6 of them, by at most 0.8 eV. The larger ones among them had had about 50 to 65 starts on PET-MAD, where later ones have 112."], "first_starts_that_became_something_else_on_PET-MAD": {"SiH2SiH2SiH2* + H*": 19, "SiH3SiHSiH* + 2 H*": 18, "SiH3SiHSiH2* + H*": 17, "SiH2SiHSiH2* + 2 H*": 15, "others": 3}, "formation_energy_eV": {"reaction": "3 SiH4(g) → SiH3SiH2SiH2* + 2.5 H2(g)", "rev-vdW-DF2": -3.32, "r²SCAN+rVV10": -3.55, "optB88-vdW": -2.93, "RPBE": -1.91, "range": "1.64 eV, 56% of their mean size (0.62 eV without RPBE)", "signs": "agree"}, "in_rev-vdW-DF2": {"bonded": "Si to 2 Ru (×3); H to 1 Ru", "bonds_to_the_slab_Å": {"Si1–Ru(s)": [2.45, 2.49], "Si4–Ru(s)": [2.42, 2.49], "Si7–Ru(s)": [2.41, 2.58], "H9–Ru(s)": [1.73]}, "own_bonds_Å": {"Si1–H2": 1.5, "Si1–H3": 1.5, "Si1–Si4": 2.92, "Si4–H5": 1.5, "Si4–H6": 1.5, "Si4–Si7": 2.91, "Si7–H8": 1.5, "Si7–H9": 1.71, "Si7–H10": 1.5}, "bader_charge_e": 0.68, "bader_charges_e": {"Si1": 1.52, "Si4": 1.56, "Si7": 1.87}, "work_function_eV": {"clean": 5.14, "with_it": 5.17}, "d_band_centre_of_the_bonded_atoms_when_clean_eV": -1.33, "largest_move_of_a_slab_atom_Å": 0.22, "wavenumbers_cm-1": "85 92 102 169 199 240 303 307 324 357 479 502 512 518 564 572 623 642 669 928 940 955 1140 1576 2081 2088 2091 2097 2116 2122", "poses_and_their_eV_above_it_on_the_structures_mesh": [["Si to 2 Ru (×3); H to 1 Ru", 0.0], ["Si to 2 Ru and 1 Si (×2); H to 1 Ru (×3); Si to 2 Ru", 0.14]], "structure_Å": "Si1 0.00 0.00 1.96; H2 0.99 -0.66 2.87; H3 -0.96 0.71 2.87; Si4 -1.69 -2.38 2.01; H5 -2.69 -1.72 2.92; H6 -0.73 -3.11 2.92; Si7 -3.36 -4.76 2.06; H8 -2.41 -5.49 2.94; H9 -4.33 -6.13 1.71; H10 -4.37 -4.10 2.94; Ru(s) -0.90 -1.27 0.02; Ru(s) 0.76 1.08 -0.11; Ru(s) -2.58 -3.65 0.06; Ru(s) -4.25 -6.02 -0.01"}, "run_times": ["a search for a fragment's poses with the learned potential PET-MAD (74 atoms): 651 s on 16 vCPUs (AMD EPYC).", "relaxations with a learned potential, and not DFT (74 atoms): 15 s on one shared H100.", "rev-vdW-DF2 relaxation of a slab, 3 runs (64 to 74 atoms): 22 to 47 s each on 16 vCPUs (AMD EPYC).", "rev-vdW-DF2 single point on a slab, with a search for lower electronic states, 3 runs (64 to 74 atoms): 13 to 232 s each on 16 vCPUs (AMD EPYC).", "r²SCAN+rVV10 single point on a slab, with a search for lower electronic states, 2 runs (64 to 74 atoms): 57 to 95 s each on 16 vCPUs (AMD EPYC).", "optB88-vdW single point on a slab, with a search for lower electronic states, 2 runs (64 to 74 atoms): 25 to 33 s each on 16 vCPUs (AMD EPYC).", "RPBE single point on a slab, with a search for lower electronic states, 2 runs (64 to 74 atoms): 15 to 29 s each on 16 vCPUs (AMD EPYC).", "rev-vdW-DF2 force constants of an adsorbate by finite differences in the DFT code, 2 runs (74 atoms): 300 to 338 s each on 16 vCPUs (AMD EPYC)."]}